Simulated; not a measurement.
{"material": "amorphous Si₅₀La₄₀B₁₀ oxide", "nominal_atomic_percent": {"B": 3.64, "La": 14.55, "O": 63.64, "Si": 18.18}, "how_its_cells_were_made": "The learned potential PET-MAD-S 1.6 cooled 6 melts of about 99 atoms (starting temperature 4000 to 4400 K) at 110 to 120 K/ps, with its pressure corrected to DFT's, to 45% of their starting temperature, and then to 300 K in a few ps. VASP, in r²SCAN+rVV10 without spin, then relaxed each glass's atoms and volume at 0 K. Springs kept the hot anions from pairing. So fast a quench leaves more disorder than a real glass has, and the composition may really crystallise or unmix.", "cell": "Number 3 of 6. One cell's values scatter about the glass's.", "atoms_in_the_cell": {"B": 4, "La": 14, "O": 63, "Si": 18}, "structure": {"method": "A learned potential's quench, last relaxed in r²SCAN+rVV10 by our DFT code.", "cubic_cell_side_angstrom": 11.036, "positions_angstrom": {"B": [[5.89, 0.4, 8.78], [1.42, 3.21, 7.97], [0.4, 2.33, 0.39], [0.85, 8.93, 9.33]], "La": [[1.45, 0.16, 2.99], [9.18, 1.31, 8.87], [3.89, 6.7, 6.93], [9.02, 8.43, 10.69], [5.43, 3.26, 7.75], [3.15, 3.23, 4.78], [10.42, 3.16, 3.13], [4.76, 10.61, 6.13], [2.28, 7.28, 0.3], [4.9, 10.22, 1.28], [8.14, 9.16, 7.09], [2.66, 0.56, 9.36], [3.83, 2.79, 1.37], [10.57, 5.79, 8.24]], "O": [[9.23, 5.07, 6.17], [2.16, 7.2, 4.17], [4.71, 0.98, 8.19], [3.22, 1.37, 3.25], [4.28, 8.47, 10.73], [3.36, 0.67, 0.43], [4.08, 7.3, 2.39], [2.31, 2.31, 7.62], [9.12, 10.13, 9.19], [8.49, 10.56, 5.31], [7.74, 10.54, 2.77], [6.09, 5.67, 7.93], [2.45, 10.91, 6.46], [8.36, 4.86, 0.84], [5.46, 10.47, 9.81], [8.03, 7.06, 4.98], [9.17, 8.36, 1.98], [0.23, 7.71, 9.58], [0.33, 1.7, 10.23], [1.5, 4.23, 8.89], [7.12, 3.8, 5.25], [0.78, 9.59, 8.1], [6.33, 8.14, 8.93], [6.64, 8.3, 3.22], [3.29, 6.08, 9.16], [6.05, 8.4, 5.92], [6.52, 6.16, 10.54], [3.93, 4.52, 6.49], [10.01, 7.68, 6.81], [3.91, 3.35, 9.66], [9.58, 2.58, 5.52], [5.98, 1.27, 1.1], [5.41, 6.34, 4.42], [10.61, 3.49, 0.69], [1.4, 6.86, 6.73], [0.81, 6.52, 1.99], [7.02, 9.1, 0.78], [9.42, 4.11, 9.48], [1.56, 9.51, 10.31], [10.92, 0.58, 6.81], [6.74, 10.9, 7.76], [3.88, 9.26, 4.3], [1.04, 4.66, 4.02], [0.61, 9.29, 5.49], [8.41, 2.31, 0.14], [5.41, 3.14, 3.28], [2.37, 9.12, 2.17], [5.99, 5.56, 1.96], [7.99, 2.96, 7.54], [2.57, 4.82, 0.28], [0.97, 2.04, 4.83], [6.18, 3.64, 0.13], [0.17, 3.2, 7.29], [1.11, 2.02, 1.51], [8.45, 6.83, 8.89], [3.57, 4.85, 3.04], [10.74, 6.83, 4.58], [4.03, 9.04, 8.06], [9.16, 5.02, 3.55], [5.37, 1.9, 5.55], [6.68, 1.53, 9.53], [10.02, 0.75, 3.36], [7.62, 1.7, 3.93]], "Si": [[3.11, 8.27, 3.33], [6.35, 2.58, 4.42], [0.31, 7.73, 5.94], [4.97, 8.97, 9.37], [4.76, 5.89, 2.96], [9.2, 3.78, 10.99], [6.75, 5.08, 0.65], [1.0, 10.35, 6.7], [6.51, 7.54, 4.64], [6.85, 6.57, 9.0], [1.02, 6.17, 3.51], [0.01, 2.06, 6.09], [2.92, 4.61, 9.76], [9.22, 6.0, 4.76], [8.54, 0.33, 3.92], [6.77, 2.09, 0.03], [8.44, 3.6, 6.17], [7.74, 9.01, 2.24]]}}, "density": {"method": "The volume that VASP's r²SCAN+rVV10 gave after the learned potential's quench.", "known_error": "It was 4% from the measured density (root mean square) in 45 oxide glasses and dense films.", "g_per_cm3": 4.33}, "thermal_conductivity": {"method": "Calculated by the harmonic theory of Allen and Feldman, in r²SCAN+rVV10 without spin, by our plane-wave PAW DFT code. That relaxed the cell's atoms again at its volume, to 0.003 eV/Å, and found its force constants by perturbation theory, at 500 eV and Γ. They were interpolated to 4×4×4 wavevectors, with the long-ranged forces of the Born charges. A mode's diffusivity sums its couplings to the others by the heat flux, and we gave that sum's delta function a Gaussian's standard deviation of 1.3 meV, which is four spacings of the lower half of the modes. The modes have Bose–Einstein statistics, and the structure is frozen at every temperature. Anharmonicity, the long free paths of sound waves, any electrons' heat and a film's interfaces are left out.", "known_error": "It usually reads low, and it failed its check on films. For about 55 bulk oxide glasses at room temperature, it gave a median 0.8 of the measured value, and 0.65 to 1.1 for eight in ten. About a quarter of those were measured as diffusivities, which we multiplied by our own heat capacities. For 19 oxide and nitride films the median was 0.8 too, but that range was 0.5 to 1.6, and it predicted the changes between one laboratory's films no better than assuming none. In–Zn and In–Ga–Zn oxides read 0.45 to 0.75, and no oxide of Hf or Zr could be checked. Other temperatures are nearly unchecked, and the cold values can be much lower still, as Si₃N₄'s was at 100 K.", "cautions": ["Some of these results are doubtful; see the notes after them."], "at_300_k_w_per_m_k": 0.666, "along_x_y_and_z_at_300_k_w_per_m_k": [0.598, 0.775, 0.625], "by_temperature_w_per_m_k": {"100 K": 0.379, "150 K": 0.494, "200 K": 0.572, "250 K": 0.626, "300 K": 0.666, "400 K": 0.719, "500 K": 0.752, "600 K": 0.773}, "notes_on_the_results": {"cautions": ["In this cell, some interpolated modes away from Γ are imaginary, and are left out."]}}, "dielectric_response": {"method": "Perturbation theory in r²SCAN+rVV10 by our DFT code, on a shifted 2×2×2 mesh, with the ions' part from the harmonic modes at Γ. One soft mode can dominate that part in a cell.", "known_error": "These weren't themselves checked against measurements. In 356 oxide cells both constants were a median 2% above those of a method in VASP, whose static constant erred by about 25% against measured oxides. That one was 1.6 to 1.8 times too high for five of nine films with much La or Zr, and only 0.4 to 0.6 of the four highest measured constants, those of Nb₂O₅, SrTa₂O₆, LaLuO₃ and a bismuth borate.", "electronic_dielectric_constant": 3.16, "static_dielectric_constant": 14.4, "mean_born_charges_e": {"B": 2.21, "La": 4.02, "O": -1.97, "Si": 3.28}}, "run_times": ["r²SCAN+rVV10 relaxation, perturbation theory with a field and Allen–Feldman sums in our DFT code (99 atoms): 554 s on 16 vCPUs (AMD EPYC)."]}